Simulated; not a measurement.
{"formula": "Sr2TmNbO6", "space_group": "Imm2", "property": "infrared spectrum", "method": {"name": "r²SCAN, from the harmonic vibrations at Γ and the Born charges", "program": "our DFT code", "known_error": "In our tests of r²SCAN on 200 measured infrared and Raman lines of 41 crystals, half of the frequencies were within 1.6% and nine in ten within 7%, soft ones worst, but no intensity was compared with a measurement; none of those tests used our PAW files with 4f in the core."}, "notes": ["By symmetry, the optical modes are 4A2, seen in Raman spectra alone; and 9A1 + 7B1 + 7B2, seen in both Raman and infrared spectra.", "Only a few kinds of bond are examined in naming a mode's motion, so it may also stretch others.", "The lines are at their harmonic, transverse frequencies, and a negative one is imaginary. Stability away from Γ wasn't calculated. Intensities are areas, averaged over directions and for a mole of the formula as it's written. A relative one has the largest as 100, and is null where symmetry forbids the line. Brackets give the direction of the field that is absorbed. Only the main shares of the kinetic energy are given.", "The remaining notes are on the crystal's structure and ground state.", "Tm is calculated as trivalent, with its 4f electrons held in the core, so their moment and levels are left out. Its PAW file is pslibrary's, regenerated with an added f projector that was set by agreement with VASP.", "Tm's empty 4f level may really lie below the conduction band, and narrow the gap.", "The gap in r²SCAN is usually too narrow, unless a real 4f level lies inside it."], "caution": "Some of these results are doubtful; see the notes after them.", "values": {"infrared_active_lines": 23, "strongest_line_cm-1": null, "as_calculated_for_the_unstable_structure": {"strongest_line_cm-1": 581, "its_intensity_km_per_mol": 1945, "total_intensity_km_per_mol": 12340, "highest_polar_longitudinal_frequency_cm-1": 858, "lines": [{"frequency_cm-1": -169, "symmetry": "A2", "relative_intensity": null, "raman_active": true, "kinetic_energy": "O 100%"}, {"frequency_cm-1": -161, "symmetry": "B1 (∥ a)", "relative_intensity": 0, "raman_active": true, "kinetic_energy": "O 100%"}, {"frequency_cm-1": -146, "symmetry": "B2 (∥ b)", "relative_intensity": 0, "raman_active": true, "kinetic_energy": "O 99%"}, {"frequency_cm-1": 8, "symmetry": "B1 (∥ a)", "relative_intensity": 47, "raman_active": true, "kinetic_energy": "Sr 53%, O 41%"}, {"frequency_cm-1": 39, "symmetry": "B2 (∥ b)", "relative_intensity": 48, "raman_active": true, "kinetic_energy": "Sr 55%, O 39%"}, {"frequency_cm-1": 78, "symmetry": "A2", "relative_intensity": null, "raman_active": true, "kinetic_energy": "Sr 97%"}, {"frequency_cm-1": 79, "symmetry": "A1 (∥ c)", "relative_intensity": 24, "raman_active": true, "kinetic_energy": "Sr 75%, O 20%"}, {"frequency_cm-1": 89, "symmetry": "A1 (∥ c)", "relative_intensity": 12, "raman_active": true, "kinetic_energy": "Sr 81%"}, {"frequency_cm-1": 101, "symmetry": "B2 (∥ b)", "relative_intensity": 0, "raman_active": true, "kinetic_energy": "Sr 97%"}, {"frequency_cm-1": 127, "symmetry": "B1 (∥ a)", "relative_intensity": 0, "raman_active": true, "kinetic_energy": "O 97%"}, {"frequency_cm-1": 141, "symmetry": "A2", "relative_intensity": null, "raman_active": true, "kinetic_energy": "O 100%"}, {"frequency_cm-1": 172, "symmetry": "A1 (∥ c)", "relative_intensity": 0, "raman_active": true, "kinetic_energy": "O 95%"}, {"frequency_cm-1": 183, "symmetry": "B2 (∥ b)", "relative_intensity": 44, "raman_active": true, "kinetic_energy": "Tm 52%, O 37%"}, {"frequency_cm-1": 185, "symmetry": "B1 (∥ a)", "relative_intensity": 41, "raman_active": true, "kinetic_energy": "Tm 53%, O 36%"}, {"frequency_cm-1": 190, "symmetry": "A1 (∥ c)", "relative_intensity": 49, "raman_active": true, "kinetic_energy": "Tm 50%, O 45%"}, {"frequency_cm-1": 290, "symmetry": "B1 (∥ a)", "relative_intensity": 23, "raman_active": true, "kinetic_energy": "Nb 74%"}, {"frequency_cm-1": 298, "symmetry": "B2 (∥ b)", "relative_intensity": 21, "raman_active": true, "kinetic_energy": "Nb 74%"}, {"frequency_cm-1": 298, "symmetry": "A1 (∥ c)", "relative_intensity": 28, "raman_active": true, "kinetic_energy": "Nb 73%, O 15%"}, {"frequency_cm-1": 382, "symmetry": "A2", "relative_intensity": null, "raman_active": true, "kinetic_energy": "O 97%"}, {"frequency_cm-1": 385, "symmetry": "A1 (∥ c)", "relative_intensity": 0, "raman_active": true, "kinetic_energy": "O 97%"}, {"frequency_cm-1": 392, "symmetry": "B2 (∥ b)", "relative_intensity": 0, "raman_active": true, "kinetic_energy": "O 98%"}, {"frequency_cm-1": 573, "symmetry": "B1 (∥ a)", "relative_intensity": 94, "raman_active": true, "kinetic_energy": "O 97%", "motion": "stretches Nb–O"}, {"frequency_cm-1": 581, "symmetry": "B2 (∥ b)", "relative_intensity": 100, "raman_active": true, "kinetic_energy": "O 96%", "motion": "stretches Nb–O"}, {"frequency_cm-1": 584, "symmetry": "A1 (∥ c)", "relative_intensity": 92, "raman_active": true, "kinetic_energy": "O 97%", "motion": "stretches Nb–O"}, {"frequency_cm-1": 612, "symmetry": "A1 (∥ c)", "relative_intensity": 3, "raman_active": true, "kinetic_energy": "O 99%", "motion": "stretches Nb–O"}, {"frequency_cm-1": 613, "symmetry": "B1 (∥ a)", "relative_intensity": 8, "raman_active": true, "kinetic_energy": "O 98%", "motion": "stretches Nb–O"}, {"frequency_cm-1": 858, "symmetry": "A1 (∥ c)", "relative_intensity": 0, "raman_active": true, "kinetic_energy": "O 100%", "motion": "stretches Nb–O"}]}}, "structure": {"cell": {"a": 5.847, "b": 8.267, "c": 5.883}, "sites": [["Sr", "4d", 0, 0.2506, 0], ["Tm", "2a", 0, 0, 0.4759], ["Nb", "2b", 0, 0.5, 0.4731], ["O", "4c", 0.2538, 0, 0.1974], ["O", "4c", 0.2684, 0, 0.7201], ["O", "4d", 0, 0.2611, 0.4546]], "relaxed_in": "r²SCAN", "starting_structure": "a calculated one from the Materials Project"}, "ground_state": {"method": "r²SCAN", "program": "our DFT code", "energy_above_hull_meV_per_atom": 53, "magnetic_order_without_4f_moments": "none"}, "notes_on_the_results": {"notes": ["The second strongest line, at 573 cm⁻¹, is 94% as strong as the strongest, so a small error could make them change places. No line or strength counts as a value, since the structure is unstable.", "The Born charges, as means over directions and each element's atoms, are 2.53 for Sr, 4.64 for Tm, 6.69 for Nb and −2.73 for O. A line's dipole needn't follow from the mean Born charges, since their principal values run from −4.63 to −1.74 for O.", "An imaginary frequency means that in r²SCAN the crystal would distort along that vibration. Moving the atoms along the vibration at 169i cm⁻¹ would lower the space group to C2.", "The remaining notes are on the crystal's structure and ground state.", "The crystal's relaxation began in space group Pnn2 with 20 atoms in the primitive cell, and ended within 0.03 Å of the higher symmetry of space group Imm2.", "The crystal lies 53 meV per atom above another structure of this formula, one built by analogy with a form of Sr₂LuNbO₆, in space group P2_1/c."]}, "run_times": {"this_property": ["Our DFT code, r²SCAN DFPT Γ-point phonons, permittivity and Born charges with their ground state (10 atoms, 4×4×4 k-mesh, 4×4×4 k-mesh for the field's response in a reduced basis, 8×8×8 k-mesh for the sum of the electric susceptibility): 3.9 min on 16 vCPUs (Intel Xeon)."]}}